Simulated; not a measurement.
{"formula": "In4Sn3O12", "space_group": "P1", "property": "elastic stiffness", "method": {"name": "r²SCAN, from the stresses under strains of about 1% with the atoms relaxed, at 0 K", "program": "dft", "known_error": "In our tests of r²SCAN on semiconductors and insulators without moments, the bulk modulus was typically 6% from the measured one (167 crystals), and the shear modulus 4%, mostly too high (57)."}, "notes": ["The constants are the independent ones, in Voigt's notation, with x along a and y in the plane of a and b.", "The first three moduli are a polycrystal's, as Hill's means of Reuss's and Voigt's bounds, and they give the sound speeds and the Debye temperature. The hydrostatic bulk modulus is a single crystal's, in the limit of zero pressure. The minimum conductivity is Cahill's estimate of what vibrations alone would carry in the same solid fully disordered, at high temperature, and isn't the crystal's.", "An elastically stable crystal can still have unstable vibrations.", "The values leave out spin–orbit coupling.", "The remaining notes are on the crystal's structure and ground state.", "The gap of an oxide of Zn, Cd, In or tetravalent Sn in r²SCAN is often half the real one."], "structure": {"cell": {"a": 6.214, "b": 6.28, "c": 12.418, "alpha": 99.69, "beta": 99.26, "gamma": 99.4}, "sites": [["In", "1a", 0, 0, 0], ["In", "1a", 0.0014, 0.0001, 0.5053], ["In", "1a", 0.0874, 0.2599, 0.2806], ["In", "1a", 0.2528, 0.5538, 0.0445], ["In", "1a", 0.5366, 0.1795, 0.6495], ["In", "1a", 0.7051, 0.4706, 0.9129], ["In", "1a", 0.7098, 0.4728, 0.4164], ["In", "1a", 0.79, 0.7312, 0.6952], ["Sn", "1a", 0.0821, 0.2639, 0.7804], ["Sn", "1a", 0.2546, 0.5438, 0.5466], ["Sn", "1a", 0.3961, 0.8681, 0.8461], ["Sn", "1a", 0.3989, 0.8659, 0.3477], ["Sn", "1a", 0.5314, 0.1893, 0.147], ["Sn", "1a", 0.7909, 0.7311, 0.1917], ["O", "1a", 0.0806, 0.9118, 0.2917], ["O", "1a", 0.0861, 0.9382, 0.8072], ["O", "1a", 0.2168, 0.2991, 0.6443], ["O", "1a", 0.2191, 0.2773, 0.1373], ["O", "1a", 0.2939, 0.5526, 0.8727], ["O", "1a", 0.2999, 0.5591, 0.3832], ["O", "1a", 0.3417, 0.9788, 0.5006], ["O", "1a", 0.3511, 0.9564, 0.01], ["O", "1a", 0.4379, 0.7722, 0.684], ["O", "1a", 0.4612, 0.7522, 0.1928], ["O", "1a", 0.4808, 0.1815, 0.8179], ["O", "1a", 0.4924, 0.1754, 0.3099], ["O", "1a", 0.5633, 0.452, 0.5561], ["O", "1a", 0.5738, 0.4406, 0.0571], ["O", "1a", 0.7076, 0.8056, 0.8861], ["O", "1a", 0.7156, 0.8106, 0.3901], ["O", "1a", 0.7977, 0.0399, 0.1412], ["O", "1a", 0.808, 0.4504, 0.2523], ["O", "1a", 0.8265, 0.0466, 0.6458], ["O", "1a", 0.8275, 0.4453, 0.7567], ["O", "1a", 0.9671, 0.6919, 0.0608], ["O", "1a", 0.9795, 0.2852, 0.9337], ["O", "1a", 0.9858, 0.6834, 0.5573], ["O", "1a", 0.9874, 0.2875, 0.4392]], "relaxed_in": "r²SCAN", "starting_structure": "a calculated one from the Materials Project"}, "values": {"bulk_modulus_GPa": 183, "shear_modulus_GPa": 68.4, "young_modulus_GPa": 183, "poisson_ratio": 0.33, "elastically_stable": true, "elastic_constants_GPa": {"C11": 245, "C12": 152, "C13": 144, "C22": 254, "C23": 140, "C33": 275, "C44": 82.4, "C55": 82.5, "C66": 87.2, "C14": -12.4, "C15": -2.3, "C16": 20.0, "C24": 8.0, "C25": -15.1, "C26": 4.4, "C34": 2.6, "C35": 19.5, "C36": -19.3, "C45": -16.8, "C46": -8.5, "C56": -2.8}, "density_g_per_cm3": 7.24, "hydrostatic_bulk_modulus_GPa": 183, "bulk_modulus_bounds_GPa": [183, 183], "shear_modulus_bounds_GPa": [63.9, 73.0], "universal_anisotropy_index": 0.71, "bulk_over_shear_modulus": 2.67, "young_moduli_along_x_y_z_GPa": [126, 140, 157], "linear_compressibilities_along_x_y_z_per_TPa": [2.0, 1.83, 1.64], "longitudinal_sound_speed_km_per_s": 6.16, "transverse_sound_speed_km_per_s": 3.08, "mean_sound_speed_km_per_s": 3.45, "debye_temperature_K": 447, "minimum_lattice_thermal_conductivity_W_per_m_K": 1.3}, "measured": ["Measured on In4Sn3O12 (rhombohedral, R-3): density 7.303 g/cm³ (calculated from X-ray cell).", "Measured on In4Sn3O12 (rhombohedral, fluorite-related, R-3): density 7.3 g/cm³ (theoretical (X-ray) density)."], "ground_state": {"method": "r²SCAN", "program": "dft", "energy_above_hull_meV_per_atom": 39, "magnetic_order": "none"}, "run_times": {"this_property": ["r²SCAN relaxation in a fixed cell for the elastic constants, 13 runs (38 atoms, 40 k-points): from 50 s (3 steps) to 88 s (5 steps) on 16 vCPUs (AMD EPYC), summing to 16 min."]}}